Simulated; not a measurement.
{"formula": "TlCr3S5", "space_group": "C2/m", "property": "refractive index and optical absorption", "method": {"name": "r²SCAN by independent particles, moved to HSE06's gap, without excitons, local fields, phonons or spin–orbit coupling", "program": "dft", "known_error": "We have no test on magnets, and in our tests on 54 other crystals with direct gaps over 1.2 eV, it missed the refractive index measured below the gap by 3% on average."}, "notes": ["In a magnet one shift for all transitions is crude, and those within an ion's own shell, which colour many such crystals, are missing. If p, d or f levels of Tl form a band edge, spin–orbit coupling mixes them, which can brighten a weak or forbidden transition, though not one that parity forbids, and can shrink the spread between polarisations.", "HSE06 can open a false gap in a magnetic chalcogenide, pnictide or intermetallic compound of V, Cr, Fe, Co or Ni that is really a metal, or make a real gap far too wide: in one of our tests three times the measured one.", "The onsets share the error of HSE06's gap. In our tests on 44 magnetic insulators of 3d metals, HSE06 missed the measured gap, mostly an edge of absorption, by 0.7 eV on average, and was usually too wide.", "Coordinates of k are in the reciprocal axes of the conventional cell.", "The remaining notes are on the crystal's structure and ground state.", "r²SCAN can choose the wrong magnetic order, or give one to a crystal that really has none."], "caution": "Some of these results are doubtful; see the notes after them.", "structure": {"cell": {"a": 19.435, "b": 3.501, "c": 12.006, "beta": 122.22}, "sites": [["Tl", "4i", 0.2372, 0, 0.3238], ["Cr", "2a", 0, 0, 0], ["Cr", "2c", 0, 0, 0.5], ["Cr", "4i", 0.3364, 0, 0.1122], ["Cr", "4i", 0.4866, 0, 0.7273], ["S", "4i", 0.0763, 0, 0.8933], ["S", "4i", 0.0911, 0, 0.4179], ["S", "4i", 0.2443, 0, 0.8818], ["S", "4i", 0.4204, 0, 0.8462], ["S", "4i", 0.422, 0, 0.3505]], "relaxed_in": "r²SCAN", "starting_structure": "a calculated one from the Materials Project"}, "values": {"refractive_index_at_long_wavelengths": 2.95, "electronic_permittivity": 8.68, "refractive_index_at_589_nm": 3.37, "refractive_index_at_589_nm_by_polarisation": {"at 24° from c": 3.25, "at 56° from a": 3.36, "along b": 3.49}, "birefringence_at_long_wavelengths": 0.135, "birefringence_at_589_nm": 0.237, "abbe_number": null, "onset_of_direct_absorption_at_1_per_μm_eV": 2.37, "onset_above_band_gap_eV": 0.74, "onset_of_direct_absorption_at_10_per_μm_eV": 2.59, "direct_absorption_at_589_nm_per_μm": 0.1, "efficiency_of_an_ideal_solar_cell_0.5_μm_thick_by_direct_absorption_percent": 10.9}, "ground_state": {"method": "r²SCAN", "program": "dft", "energy_above_hull_meV_per_atom": 0, "magnetic_order": "ferrimagnetic", "kind_of_order_is_decided_in_this_method": false}, "notes_on_the_results": {"notes": ["Every transition is moved up by 0.98 eV, which makes the least direct gap 2.03 eV, as in HSE06. The band gap in HSE06 is 1.63 eV, and without a phonon or the flip of a spin nothing is absorbed between the two.", "The transition across r²SCAN's least direct gap, at a point near k = (1, 0.09, −0.5), is forbidden or nearly so: its Kane energy 2|p|²/m is under 0.01 eV. The first transition at that point whose mean Kane energy is 1 eV or more lies 1.16 eV higher.", "Direct absorption that is under 1 per μm, but can still matter in a thick piece, begins at the least direct gap of 2.03 eV.", "Some polarisation reaches 1 per μm at 2.28 eV, and at 2.44 eV all of them do, a spread of 0.16 eV. The first polarisation lies nearly perpendicular to the bc plane and the last at 11° from c, 74° apart.", "Up to 9 eV, the mean ε₂, smoothed, has a peak of 12 at 5.1 eV.", "Light of 589 nm lies above the direct gap, so the index there is the real part of a complex one, which we haven't tested and which can change fast with the wavelength. The mean index rises by 0.6906 from 656 to 486 nm, for an Abbe number of 3.4, which doesn't count, since the crystal absorbs at or near those wavelengths.", "Sunlight (AM1.5G) offers 24.6 mA/cm² above the band gap of 1.63 eV, of which a film 500 nm thick on a mirror, with no reflection at its front, absorbs 9.1 by direct transitions. With only the radiative loss of a perfect absorber with that gap, a film's efficiency would be 10.9%.", "The remaining notes are on the crystal's structure and ground state.", "The magnetic order is undecided, since the lowest states are too close to rank with confidence.", "Against the structure on which the magnetic orders were first compared, the lowest one's relaxation shifts atoms by up to 0.09 Å.", "Without a U, the gap in r²SCAN of a compound with moments on an open d shell can be several times too narrow."]}, "run_times": {"this_property": ["HSE06 single point with band energies (18 atoms, 24 k-points, bands at 3 k-points, spin-polarised): 65 s on 16 vCPUs (AMD EPYC).", "r²SCAN single point with independent-particle optics, 2 runs (18 atoms, 144 k-points, spin-polarised): 62 s (1 k-point for the optics, 56 empty bands) and 18 min (98 empty bands) on 16 vCPUs (AMD EPYC).", "Together these used 5.2 vCPU-hours."]}}